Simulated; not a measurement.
{"formula": "Rb3LiHg2F9", "space_group": "P-3m1", "property": "relaxed structure and formation energy", "method": {"name": "r²SCAN", "program": "dft", "known_error": "On oxides and halides in our tests, it missed measured formation enthalpies by 0.07 eV per atom and volumes by 1% on average. Its competing phases and elements may have used any of our builds. Put on one zero, their energies agreed within 0.13 meV per atom in nine of ten, but about one magnetic run in fifty ended in another state."}, "notes": ["A learned potential took the relaxation's first steps, and DFT finished it. No distortion of lower symmetry was looked for, except any that an order of spins or orbitals brings, so the crystal may be unstable against one.", "The values with spin–orbit coupling rest on a further run, with no atom moved and the spins started along c. All the others leave it out.", "The hull is built from a list of measured and predicted phases of these elements, in the same method. Most of those were relaxed by a learned potential and then loosely by DFT, which in a few left the potential's cell as it was.", "The states at the Fermi level are averaged over about 0.1 eV.", "A label such as Rb1 counts that element's sites, in the structure's order.", "The formation energy is relative to bcc Rb, bcc Li, solid Hg and F₂ molecules.", "Our list of phases has no other structure of this formula, so none was compared.", "Without a U, r²SCAN can turn an insulating oxide or halide with moments into a metal.", "r²SCAN can give a metal moments that are too large, or that the real one lacks, and can choose the wrong order."], "caution": "Some of these results are doubtful; see the notes after them.", "values": {"formation_energy_eV_per_atom": -2.314, "energy_above_hull_meV_per_atom": 0, "cohesive_energy_eV_per_atom": 3.16, "band_gap_eV": 0.0, "states_at_fermi_level_per_eV_per_atom": 0.16, "unenhanced_sommerfeld_coefficient_mJ_per_K2_per_mol_of_atoms": 0.37, "density_g_per_cm3": 5.73, "volume_Å3_per_atom": 16.15, "magnetic_order": "ferromagnetic", "kind_of_order_is_decided_in_this_method": false, "net_moment_μB_per_formula_unit": 1.0, "formation_energy_with_spin_orbit_eV_per_atom": -2.314, "band_gap_with_spin_orbit_eV": 0.0, "states_at_fermi_level_with_spin_orbit_per_eV_per_atom": 0.16, "dimensions_of_bonding": 3, "is_polar": false, "nearest_neighbours_Å": {"Li–F": 2.06, "Hg–F": 2.19, "Rb–F": 3.01}, "neighbours": {"Rb1": "12 F at 3.05 Å [RbF₁₂ cuboctahedron]", "Rb2": "12 F (3 at 3.01, 6 at 3.05 and 3 at 3.14 Å) [RbF₁₂ cuboctahedron]", "Li": "6 F at 2.06 Å [LiF₆ octahedron]", "Hg": "6 F (3 at 2.19 and 3 at 2.24 Å) [HgF₆ octahedron, angles 86 to 94°]", "F1": "2 Hg at 2.24 Å (180° apart) and 4 Rb (2 at 3.05 and 2 at 3.14 Å)", "F2": "1 Li at 2.06 Å, 1 Hg at 2.19 Å and 4 Rb (1 at 3.01 and 3 at 3.05 Å)"}, "shortest_distances_of_other_pairs_Å": {"Rb–Hg": 3.54, "Rb–Li": 3.71}, "lowest_mixture_of_other_formulas": [{"formula": "Rb2HgF5", "space_group": "C2/c", "share_of_atoms": 0.533, "formation_energy_eV_per_atom": -2.179, "structure_is_by_analogy": true}, {"formula": "RbHgF3", "space_group": "Pnma", "share_of_atoms": 0.333, "formation_energy_eV_per_atom": -2.174, "structure_is_by_analogy": true}, {"formula": "LiF", "space_group": "Fm-3m", "share_of_atoms": 0.133, "formation_energy_eV_per_atom": -3.171, "structure_is_from": "the Materials Project"}], "energy_above_that_mixture_meV_per_atom": -4}, "structure": {"cell": {"a": 6.099, "c": 7.522}, "sites": [["Rb", "1a", 0, 0, 0], ["Rb", "2d", "1/3", "2/3", 0.3452], ["Li", "1b", 0, 0, 0.5], ["Hg", "2d", "1/3", "2/3", 0.8156], ["F", "3e", 0.5, 0, 0], ["F", "6i", 0.1582, 0.8418, 0.6605]], "relaxed_in": "r²SCAN", "before_relaxation": {"source": "a calculated one from the Alexandria database", "space_group": "P-3m1", "cell": {"a": 6.23, "c": 7.686}, "sites": [["Rb", "1a", 0, 0, 0], ["Rb", "2d", "1/3", "2/3", 0.3458], ["Li", "1b", 0, 0, 0.5], ["Hg", "2d", "1/3", "2/3", 0.8169], ["F", "3e", 0.5, 0, 0], ["F", "6i", 0.1591, 0.8409, 0.6609]]}}, "notes_on_the_results": {"notes": ["Through its 6 F, Li shares corners with 6 Hg. Through its 6 F, Hg shares corners with 3 Li and 3 Hg (Hg–F–Hg 180°). That count leaves out Rb.", "The RbHgF₃ in the mixture lies 11 meV per atom below a measured form, which is in space group Pm-3m (COD 1527534).", "The relaxed crystal is itself among the listed phases, one from Alexandria.", "The magnetic order is undecided, since the lowest states are too close to rank with confidence.", "The Hg ions lie on a symmetry axis and, by a rough count from the net moment, may have their d level partly filled, and no run started from a Jahn–Teller distortion that alternates from ion to ion. So r²SCAN could have missed a gap that needs such a distortion, or an order of the orbitals or charges.", "Its Fermi level lies about 0.2 eV below a gap of about 2.7 eV, with 1 hole between them for every 15 atoms."]}, "run_times": {"relaxation_and_ground_state": ["The learned potential PET-MAD, first guess at the structure, which DFT may not use (15 atoms): 12 s on 4 vCPUs (AMD EPYC).", "r²SCAN single point, 4 runs (15 atoms): from 8 s (144 k-points, light settings) to 21 s (144 k-points, spin-polarised, light settings) on 4 vCPUs (AMD EPYC), summing to 51 s.", "r²SCAN single point, 9 runs (spin-polarised): from 8 s (30 atoms, 72 k-points, light settings) to 25 s (30 atoms, 243 k-points) on 16 vCPUs, summing to 2.2 min.", "r²SCAN relaxation (15 atoms, 144 k-points, spin-polarised, 5 steps): 13 s on 16 vCPUs (AMD EPYC).", "r²SCAN single point with band energies, 2 runs (15 atoms, 486 k-points, spin-polarised): 16 s (bands at 18 k-points) and 21 s (bands at 117 k-points) on 16 vCPUs.", "r²SCAN single point with density of states (15 atoms, 100 k-points, 800-point k-mesh for the density of states, spin-polarised): 16 s on 16 vCPUs (AMD EPYC).", "r²SCAN+SOC single point with density of states (15 atoms, 100 k-points, 800-point k-mesh for the density of states): 34 s on 16 vCPUs (AMD EPYC).", "Together these used 66 vCPU-minutes."]}}